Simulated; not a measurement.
{"formula": "La5Zn4Al", "space_group": "P4/mmm", "property": "relaxed structure and formation energy", "method": {"name": "r²SCAN", "program": "dft", "known_error": "On alloys and other crystals with few anions or none in our tests, it missed measured formation enthalpies by 0.05 eV per atom and volumes by 1.5% on average. Its competing phases and elements may have used any of our builds. Put on one zero, their energies agreed within 0.13 meV per atom in nine of ten, but about one magnetic run in fifty ended in another state."}, "notes": ["A learned potential took the relaxation's first steps, and DFT finished it. No distortion of lower symmetry was looked for, except any that an order of spins or orbitals brings, so the crystal may be unstable against one.", "The hull is built from a list of measured and predicted phases of these elements, in the same method. Most of those were relaxed by a learned potential and then loosely by DFT, which in a few left the potential's cell as it was.", "The states at the Fermi level are averaged over about 0.1 eV.", "A label such as La1 counts that element's sites, in the structure's order.", "The formation energy is relative to double hcp La, hcp Zn and fcc Al.", "Our list of phases has no other structure of this formula, so none was compared."], "structure": {"cell": {"a": 3.746, "c": 19.02}, "sites": [["La", "1a", 0, 0, 0], ["La", "2g", 0, 0, 0.1979], ["La", "2g", 0, 0, 0.3964], ["Zn", "2h", 0.5, 0.5, 0.0993], ["Zn", "2h", 0.5, 0.5, 0.2961], ["Al", "1d", 0.5, 0.5, 0.5]], "relaxed_in": "r²SCAN", "before_relaxation": {"source": "a calculated one from the Alexandria database", "space_group": "P4/mmm", "cell": {"a": 3.76, "c": 18.949}, "sites": [["La", "1a", 0, 0, 0], ["La", "2g", 0, 0, 0.1989], ["La", "2g", 0, 0, 0.3989], ["Zn", "2h", 0.5, 0.5, 0.0991], ["Zn", "2h", 0.5, 0.5, 0.2979], ["Al", "1d", 0.5, 0.5, 0.5]]}}, "values": {"formation_energy_eV_per_atom": -0.337, "energy_above_hull_meV_per_atom": 19, "cohesive_energy_eV_per_atom": 3.25, "band_gap_eV": 0.0, "states_at_fermi_level_per_eV_per_atom": 1.02, "unenhanced_sommerfeld_coefficient_mJ_per_K2_per_mol_of_atoms": 2.4, "density_g_per_cm3": 6.11, "volume_Å3_per_atom": 26.7, "magnetic_order": "none", "dimensions_of_bonding": 3, "is_polar": false, "nearest_neighbours_Å": {"La–Zn": 3.24, "La–Al": 3.3}, "neighbours": {"La1": "8 Zn at 3.25 Å and 6 La (4 at 3.75 and 2 at 3.76 Å)", "La2": "8 Zn (4 at 3.24 and 4 at 3.25 Å) and 6 La (4 at 3.75, 1 at 3.76 and 1 at 3.78 Å)", "La3": "4 Zn at 3.26 Å, 4 Al at 3.30 Å and 6 La (4 at 3.75, 1 at 3.78 and 1 at 3.94 Å)", "Zn1": "8 La at 3.25 Å [cube]", "Zn2": "8 La (4 at 3.24 and 4 at 3.26 Å)", "Al": "8 La at 3.30 Å"}, "shortest_distances_of_other_pairs_Å": {"Zn–Zn": 3.74, "Al–Al": 3.75, "Zn–Al": 3.88}, "lowest_mixture_of_other_formulas": [{"formula": "LaZn", "space_group": "Pm-3m", "share_of_atoms": 0.8, "formation_energy_eV_per_atom": -0.329, "structure_is_from": "the Materials Project"}, {"formula": "LaAl", "space_group": "Cmcm", "share_of_atoms": 0.2, "formation_energy_eV_per_atom": -0.466, "structure_is_from": "the Materials Project"}], "energy_above_that_mixture_meV_per_atom": 19}, "notes_on_the_results": {"notes": ["The relaxed crystal is itself among the listed phases, one from Alexandria.", "No lower state came from starting with parallel or opposed spins."]}, "run_times": {"relaxation_and_ground_state": ["The learned potential PET-MAD, first guess at the structure, which DFT may not use (10 atoms): 10 s on 4 vCPUs (Intel Xeon).", "r²SCAN single point, 8 runs (10 atoms): from 8 s (128 k-points, light settings) to 63 s (128 k-points, spin-polarised, light settings) on 4 vCPUs (AMD EPYC), summing to 3.3 min.", "r²SCAN single point, 5 runs (20 atoms, spin-polarised, light settings): from 10 s to 17 s (both of those: 64 k-points) on 16 vCPUs, summing to 64 s.", "r²SCAN relaxation (10 atoms, 144 k-points, 4 steps): 9 s on 16 vCPUs (AMD EPYC).", "r²SCAN single point with band energies (10 atoms, 162 k-points, bands at 100 k-points): 14 s on 16 vCPUs (AMD EPYC).", "Together these used 37 vCPU-minutes."]}}